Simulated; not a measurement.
{"material": "TiNi₃ on Ga₂AsSb(110)", "family": "metallic compounds on III–V and II–VI semiconductors", "design": {"semiconductor": "Ga2AsSb", "face": "(110)", "contact": "TiNi3"}, "name": "TiNi₃ on Ga₂AsSb(110)", "semiconductor": "Ga2AsSb", "semiconductor_face": "(110)", "contact": "TiNi3", "contact_structure": "relaxed from COD 1010452", "contact_space_group": "P6_3/mmc", "spin": "none, so any magnetic order is left out", "terminating_element": null, "segregated_element": null, "method": "Periodic cells of alternating semiconductor and contact, each with two interfaces and its own orientation of the contact, which takes the strain. The learned potential PET-MAD chose each cell's endings and arrangement. Our DFT code then relaxed all but the semiconductor's middle in r²SCAN (PAW, 480 eV). A barrier joins r²SCAN's Fermi level to the bulk's HSE06 band edges through the electrostatic potential in that middle, with spin–orbit coupling in the valence edge. It and the interface energy are means of the cell's two interfaces. The interface energy is against the bulk semiconductor and the strained contact, whose strain energy is the learned potential's, at the chemical potentials given, which are in the middle of any range that is left free, and against the pure element for any added atoms. That with no reservoir has each cell at the potentials that favour it least, of those that the two crystals allow with the difference between the two mixed elements held as given. A relaxation has settled once its forces are under 0.12 eV/Å and the next step promises under 0.03 eV, or once they are under 0.35 eV/Å and two steps have gained under 0.03 eV.", "check_against_measurements": {"summary": "This method failed its comparison with measurements on such contacts. Against 47 published barriers of cleanly laid contacts on III–V crystals, nearly all pure metals and two on an antimony-covered face, it was 0.30 eV off (root mean square), and 0.19 eV too low on average. The difference between two contacts on one crystal was 0.22 eV off, which is worse than the 0.17 eV of predicting none, though the difference between two semiconductors under one metal did beat that. These compounds, the ordered alloys and interface energies are unchecked. So these values are this method's, and aren't known to be a real contact's.", "properties": {}}, "notes": ["with one cell, the barrier is that of the arrangement found, and another search could give a different one", "arsenic's chemical potential is against its layers as r²SCAN relaxed them, which lie much further apart than in grey arsenic", "every interface is clean and at 0 K; the search lets the outer 3 to 4 Å of each crystal mix, which for a reactive metal can take up most or all of the contact, as that may be only 11 Å thick", "the search is short and can miss the lowest arrangement, and the barriers have no image lowering or band bending", "the k-mesh is shifted to leave out the zone's centre, so states at a band's very edge aren't sampled; a negative barrier means that the Fermi level lies in the band, and its size is rough", "VASP supplied the band edges' small steps from the k-mesh to the true extrema, and the spin–orbit shift", "the two mixed elements' chemical potentials differ as the energies of formation of GaAs and GaSb do, or as nearly as the contact allows", "Ga₂AsSb is an ordered crystal, which stands for the alloy with equal parts", "a parent compound's calculated gap is 0.2 to 0.4 eV too narrow, so this crystal's is probably narrower than the real alloy's"], "caution": "Some of these results are doubtful; see the notes after them.", "electron_barrier_eV": 0.07, "hole_barrier_eV": 0.35, "hse06_band_gap_eV": 0.41, "interface_energy_J_per_m2": 1.23, "interface_energy_with_no_reservoir_J_per_m2": 1.29, "values_are": "means over the cells", "cells_without_a_result": 0, "barrier_standard_error_eV": 0.14, "barrier_standard_error_is": "from the 0.14 eV by which such a contact's cells usually scatter", "chemical_potentials_against_the_elements_eV": {"Ga": -0.2, "As": -0.63, "Sb": -0.2, "Ti": -0.94, "Ni": -0.31}, "cells": [{"contact_face": "(0001)", "contact_strains_percent": [-4.6, -6.5], "area_angstrom2": 98.6, "formula": "As24Ga53Ni106Sb27Ti35", "electron_barrier_eV": 0.07, "hole_barrier_eV": 0.35, "interface_energy_J_per_m2": 1.23, "rough_electron_barriers_at_the_semiconductors_upper_and_lower_faces_from_the_field_in_its_middle_eV": [0.2, -0.07], "k_mesh": [4, 2, 1], "largest_force_eV_per_angstrom": 0.073, "relaxation_settled": true, "thickest_mixed_layer_angstrom": 0.4, "contact_atoms": 141, "contact_atoms_over_3.6_angstrom_from_the_semiconductors": 100, "structure_from_the_learned_potential": {"lattice_angstrom": [[-8.351, 0.0, 0.0], [-4.176, -11.811, 0.0], [-3.106, -2.993, 42.098]], "species": ["Ti", "Ti", "Ti", "Ti", "Ti", "Ni", "Ni", "Ni", "Ni", "Ni", "Ni", "Ni", "Ni", "Ni", "Ni", "Ni", "Ni", "Ni", "Ni", "Ni", "Ni", "Ni", "Ni", "Ni", "Ni", "Ni", "Ni", "Ni", "Ni", "Ni", "Ni", "Ni", "Ni", "Ni", "Ni", "Ti", "Ti", "Ti", "Ti", "Ti", "Ga", "Ga", "Ga", "Ga", "Sb", "Sb", "Sb", "Ni", "Sb", "As", "Ga", "As", "As", "As", "Ga", "Ga", "Ga", "Ga", "Ga", "Ga", "Ga", "Sb", "Sb", "Sb", "Sb", "As", "Ga", "As", "Ga", "As", "Ga", "As", "Ga", "Ga", "Sb", "Ga", "Sb", "Ga", "Sb", "Ga", "Sb", "As", "Ga", "As", "Ga", "As", "Ga", "As", "Ga", "Ga", "Sb", "Ga", "Sb", "Ga", "Sb", "Ga", "Sb", "As", "Ga", "As", "Ga", "As", "Ga", "As", "Ga", "Ga", "Sb", "Ga", "Sb", "Ga", "Sb", "Ga", "Sb", "As", "As", "As", "As", "Ga", "Ga", "Ga", "Ga", "Ga", "Ga", "Ga", "Sb", "Sb", "Ga", "Sb", "Sb", "As", "Ga", "As", "As", "As", "Ga", "Ga", "Ga", "Sb", "Ga", "Sb", "Ga", "Sb", "Ga", "Ga", "Ga", "Ti", "Ti", "Ti", "Ti", "Ti", "Ni", "Ni", "Ni", "Ni", "Ni", "Ni", "Ni", "Ni", "Ni", "Ni", "Ni", "Ni", "Ni", "Ni", "Ni", "Ni", "Ni", "Ni", "Ni", "Ni", "Ni", "Ni", "Ni", "Ni", "Ni", "Ni", "Ni", "Ni", "Ni", "Ni", "Ti", "Ti", "Ti", "Ti", "Ti", "Ni", "Ni", "Ni", "Ni", "Ni", "Ni", "Ni", "Ni", "Ni", "Ni", "Ni", "Ni", "Ni", "Ni", "Ni", "Ti", "Ti", "Ti", "Ti", "Ti", "Ti", "Ti", "Ti", "Ti", "Ti", "Ni", "Ni", "Ni", "Ni", "Ni", "Ni", "Ni", "Ni", "Ni", "Ni", "Ni", "Ni", "Ni", "Ni", "Ni", "Ni", "Ni", "Ni", "Ni", "Ni", "Ni", "Ni", "Ni", "Ni", "Ni", "Ni", "Ni", "Ni", "Ni", "Ni", "Ti", "Ti", "Ti", "Ti", "Ti"], "cartesian_positions_angstrom": [[-6.304, -1.898, -15.921], [-6.279, -6.61, -15.926], [-6.307, -11.333, -15.866], [-10.478, -8.967, -15.875], [-2.12, -4.262, -15.853], [-8.384, -7.776, -15.844], [-8.389, -5.448, -15.813], [-4.216, -0.694, -15.795], [-6.274, -8.97, -15.801], [-10.468, -11.343, -15.787], [-8.401, -10.156, -15.791], [-4.198, -5.426, -15.765], [-6.266, -4.248, -15.798], [-4.205, -3.085, -15.767], [-8.405, -0.72, -15.766], [-4.231, -10.157, -15.762], [-8.393, -3.068, -15.766], [-4.195, -7.823, -15.711], [-2.119, -1.893, -15.723], [-10.435, -6.635, -15.689], [-7.075, -7.761, -13.824], [-4.938, -1.881, -13.803], [-7.056, -5.453, -13.812], [-7.037, -10.097, -13.786], [-7.013, -0.713, -13.764], [-11.228, -10.154, -13.789], [-4.875, -6.611, -13.765], [-9.074, -8.848, -13.757], [-7.011, -3.089, -13.761], [-2.784, -5.475, -13.706], [-9.073, -4.335, -13.711], [-2.854, -0.694, -13.699], [-4.917, -11.336, -13.679], [-2.856, -3.049, -13.627], [-11.138, -7.777, -13.509], [-9.074, -1.94, -13.554], [-9.11, -11.283, -13.527], [-4.924, -4.27, -13.462], [-4.985, -8.926, -13.4], [-8.985, -6.627, -12.431], [-6.265, -6.744, -11.836], [-3.944, -1.602, -11.746], [-7.755, -0.119, -11.644], [-3.647, -6.562, -11.624], [-10.254, -9.521, -11.572], [-6.386, -11.033, -11.527], [-2.097, -4.242, -11.521], [-7.593, -8.689, -11.508], [-7.032, -4.178, -11.472], [-8.56, -7.265, -9.647], [-6.329, -8.74, -9.543], [-8.265, -1.315, -9.377], [-4.273, -7.3, -9.306], [-4.202, -1.595, -9.298], [-1.992, -2.742, -9.299], [-6.334, -2.847, -9.245], [-10.557, -8.578, -9.135], [-8.315, -6.094, -7.364], [-4.148, -0.063, -7.291], [-8.38, -0.052, -7.254], [-4.153, -5.943, -7.248], [-6.272, -10.272, -7.381], [-2.007, -4.452, -7.319], [-10.445, -10.36, -7.28], [-6.286, -4.48, -7.259], [-8.351, -7.381, -5.22], [-10.439, -8.755, -5.22], [-4.176, -7.381, -5.22], [-6.264, -8.755, -5.22], [-4.176, -1.476, -5.22], [-6.264, -2.85, -5.22], [-8.351, -1.476, -5.22], [-2.088, -2.85, -5.22], [-8.351, -6.008, -3.132], [-10.439, -10.334, -3.132], [-4.176, -6.008, -3.132], [-6.264, -10.334, -3.132], [-4.176, -0.103, -3.132], [-6.264, -4.429, -3.132], [-8.351, -0.103, -3.132], [-2.088, -4.429, -3.132], [-8.351, -7.381, -1.044], [-10.439, -8.755, -1.044], [-4.176, -7.381, -1.044], [-6.264, -8.755, -1.044], [-4.176, -1.476, -1.044], [-6.264, -2.85, -1.044], [-8.351, -1.476, -1.044], [-2.088, -2.85, -1.044], [-8.351, -6.008, 1.044], [-10.439, -10.334, 1.044], [-4.176, -6.008, 1.044], [-6.264, -10.334, 1.044], [-4.176, -0.103, 1.044], [-6.264, -4.429, 1.044], [-8.351, -0.103, 1.044], [-2.088, -4.429, 1.044], [-8.351, -7.381, 3.132], [-10.439, -8.755, 3.132], [-4.176, -7.381, 3.132], [-6.264, -8.755, 3.132], [-4.176, -1.476, 3.132], [-6.264, -2.85, 3.132], [-8.351, -1.476, 3.132], [-2.088, -2.85, 3.132], [-8.351, -6.008, 5.22], [-10.439, -10.334, 5.22], [-4.176, -6.008, 5.22], [-6.264, -10.334, 5.22], [-4.176, -0.103, 5.22], [-6.264, -4.429, 5.22], [-8.351, -0.103, 5.22], [-2.088, -4.429, 5.22], [-4.171, -1.536, 7.248], [-8.361, -1.531, 7.28], [-8.351, -7.352, 7.291], [-4.183, -7.335, 7.324], [-10.451, -8.733, 7.301], [-6.259, -8.71, 7.3], [-6.264, -2.887, 7.342], [-2.091, -2.915, 7.349], [-4.117, -0.076, 9.209], [-8.412, -0.089, 9.278], [-8.301, -5.962, 9.361], [-10.444, -10.417, 9.311], [-6.265, -10.32, 9.364], [-4.227, -6.017, 9.473], [-2.095, -4.471, 9.5], [-6.262, -4.334, 9.557], [-8.219, -7.606, 11.18], [-10.411, -8.702, 11.258], [-4.101, -1.344, 11.31], [-4.299, -7.699, 11.328], [-8.443, -1.255, 11.456], [-2.064, -2.792, 11.534], [-6.316, -2.564, 11.548], [-6.312, -9.305, 11.811], [-3.873, -4.703, 13.385], [-3.755, -0.206, 13.508], [-9.115, -4.44, 13.528], [-7.967, -7.086, 13.522], [-9.799, -9.913, 13.543], [-0.807, -0.117, 13.642], [-5.054, -7.32, 13.646], [-5.621, -2.512, 13.848], [-6.548, -9.644, 14.604], [-2.405, -2.472, 15.357], [-6.599, -4.855, 15.386], [-10.812, -7.274, 15.366], [-6.622, -0.148, 15.404], [-8.678, -8.432, 15.442], [-6.619, -7.273, 15.516], [-2.422, -0.108, 15.571], [-2.418, -4.863, 15.57], [-4.509, -1.293, 15.61], [-8.692, -6.06, 15.584], [-4.505, -6.035, 15.611], [-4.538, -10.736, 15.643], [-4.505, -3.679, 15.679], [-4.555, -8.46, 15.664], [-8.622, -10.753, 15.686], [-8.672, -1.324, 15.724], [-10.828, -9.594, 15.752], [-8.655, -3.643, 15.79], [-6.634, -2.496, 15.886], [-7.309, -8.46, 17.543], [-9.42, -7.261, 17.579], [-3.126, -1.354, 17.638], [-7.307, -6.061, 17.607], [-3.13, -6.072, 17.638], [-5.245, -0.162, 17.674], [-5.242, -4.878, 17.678], [-3.118, -3.694, 17.677], [-7.294, -10.786, 17.688], [-5.248, -9.61, 17.703], [-11.489, -10.801, 17.724], [-3.144, -8.408, 17.713], [-1.066, -2.517, 17.762], [-7.317, -1.32, 17.819], [-7.311, -3.724, 17.809], [-1.057, -0.154, 17.818], [-5.243, -7.244, 17.783], [-9.407, -4.902, 17.816], [-9.39, -9.602, 17.814], [-5.206, -2.514, 17.875], [-5.953, -8.454, 19.862], [-10.122, -6.106, 19.858], [-5.943, -3.743, 19.914], [-1.776, -1.37, 19.895], [-10.121, -10.821, 19.879], [-7.974, -9.607, 19.866], [-3.805, -7.242, 19.864], [-7.98, -4.905, 19.894], [-3.795, -2.522, 19.898], [-7.98, -0.155, 19.915], [-5.95, -10.756, 19.89], [-10.121, -8.397, 19.864], [-5.949, -6.038, 19.863], [-1.775, -3.68, 19.89], [-5.942, -1.307, 19.919], [-3.855, -9.606, 19.825], [-8.009, -7.265, 19.757], [-3.838, -4.89, 19.821], [-8.021, -2.527, 19.887], [-3.834, -0.154, 19.808], [-1.056, -0.16, 22.021], [-9.397, -9.609, 21.994], [-5.228, -7.252, 22.003], [-9.406, -4.896, 22.004], [-5.225, -2.527, 22.028], [-11.489, -10.789, 22.008], [-7.31, -8.43, 21.996], [-3.14, -6.07, 22.001], [-7.314, -3.712, 22.029], [-3.141, -1.34, 22.016], [-5.228, -9.609, 22.016], [-9.398, -7.25, 21.982], [-5.225, -4.891, 22.017], [-1.057, -2.527, 22.026], [-5.224, -0.16, 22.012], [-7.312, -10.788, 22.013], [-3.138, -8.427, 21.997], [-7.313, -6.074, 21.994], [-3.142, -3.708, 22.016], [-7.316, -1.342, 22.034], [-4.509, -8.459, 24.145], [-8.677, -6.099, 24.119], [-4.513, -3.739, 24.158], [-8.686, -1.372, 24.148], [-8.669, -10.819, 24.126], [-10.827, -9.605, 24.109], [-6.646, -7.251, 24.138], [-2.482, -4.889, 24.132], [-6.653, -2.523, 24.148], [-2.477, -0.162, 24.15], [-4.509, -10.758, 24.137], [-8.669, -8.396, 24.114], [-4.507, -6.041, 24.156], [-8.682, -3.672, 24.134], [-4.506, -1.312, 24.146], [-6.595, -9.613, 24.232], [-10.788, -7.259, 24.184], [-6.61, -4.895, 24.185], [-2.445, -2.523, 24.186], [-6.61, -0.151, 24.189]]}, "structure_relaxed_in_r2scan": {"lattice_angstrom": [[-8.351, 0.0, 0.0], [-4.176, -11.811, 0.0], [-3.095, -3.005, 42.071]], "species": ["Ti", "Ti", "Ti", "Ti", "Ti", "Ni", "Ni", "Ni", "Ni", "Ni", "Ni", "Ni", "Ni", "Ni", "Ni", "Ni", "Ni", "Ni", "Ni", "Ni", "Ni", "Ni", "Ni", "Ni", "Ni", "Ni", "Ni", "Ni", "Ni", "Ni", "Ni", "Ni", "Ni", "Ni", "Ni", "Ti", "Ti", "Ti", "Ti", "Ti", "Ga", "Ga", "Ga", "Ga", "Sb", "Sb", "Sb", "Ni", "Sb", "As", "Ga", "As", "As", "As", "Ga", "Ga", "Ga", "Ga", "Ga", "Ga", "Ga", "Sb", "Sb", "Sb", "Sb", "As", "Ga", "As", "Ga", "As", "Ga", "As", "Ga", "Ga", "Sb", "Ga", "Sb", "Ga", "Sb", "Ga", "Sb", "As", "Ga", "As", "Ga", "As", "Ga", "As", "Ga", "Ga", "Sb", "Ga", "Sb", "Ga", "Sb", "Ga", "Sb", "As", "Ga", "As", "Ga", "As", "Ga", "As", "Ga", "Ga", "Sb", "Ga", "Sb", "Ga", "Sb", "Ga", "Sb", "As", "As", "As", "As", "Ga", "Ga", "Ga", "Ga", "Ga", "Ga", "Ga", "Sb", "Sb", "Ga", "Sb", "Sb", "As", "Ga", "As", "As", "As", "Ga", "Ga", "Ga", "Sb", "Ga", "Sb", "Ga", "Sb", "Ga", "Ga", "Ga", "Ti", "Ti", "Ti", "Ti", "Ti", "Ni", "Ni", "Ni", "Ni", "Ni", "Ni", "Ni", "Ni", "Ni", "Ni", "Ni", "Ni", "Ni", "Ni", "Ni", "Ni", "Ni", "Ni", "Ni", "Ni", "Ni", "Ni", "Ni", "Ni", "Ni", "Ni", "Ni", "Ni", "Ni", "Ni", "Ti", "Ti", "Ti", "Ti", "Ti", "Ni", "Ni", "Ni", "Ni", "Ni", "Ni", "Ni", "Ni", "Ni", "Ni", "Ni", "Ni", "Ni", "Ni", "Ni", "Ti", "Ti", "Ti", "Ti", "Ti", "Ti", "Ti", "Ti", "Ti", "Ti", "Ni", "Ni", "Ni", "Ni", "Ni", "Ni", "Ni", "Ni", "Ni", "Ni", "Ni", "Ni", "Ni", "Ni", "Ni", "Ni", "Ni", "Ni", "Ni", "Ni", "Ni", "Ni", "Ni", "Ni", "Ni", "Ni", "Ni", "Ni", "Ni", "Ni", "Ti", "Ti", "Ti", "Ti", "Ti"], "cartesian_positions_angstrom": [[-6.315, -1.895, -15.902], [-6.287, -6.603, -15.933], [-6.318, -11.327, -15.858], [-10.485, -8.952, -15.869], [-2.131, -4.259, -15.848], [-8.383, -7.76, -15.833], [-8.404, -5.433, -15.854], [-4.226, -0.688, -15.796], [-6.274, -8.964, -15.788], [-10.475, -11.338, -15.79], [-8.413, -10.146, -15.788], [-4.214, -5.419, -15.771], [-6.271, -4.233, -15.808], [-4.213, -3.08, -15.774], [-8.412, -0.712, -15.768], [-4.239, -10.157, -15.778], [-8.403, -3.062, -15.766], [-4.196, -7.826, -15.695], [-2.129, -1.889, -15.724], [-10.437, -6.627, -15.68], [-7.076, -7.759, -13.81], [-4.948, -1.882, -13.803], [-7.07, -5.457, -13.868], [-7.048, -10.097, -13.797], [-7.021, -0.705, -13.767], [-11.243, -10.135, -13.811], [-4.875, -6.611, -13.768], [-9.089, -8.836, -13.769], [-7.027, -3.093, -13.732], [-2.799, -5.467, -13.725], [-9.091, -4.337, -13.725], [-2.861, -0.688, -13.694], [-4.935, -11.328, -13.665], [-2.867, -3.045, -13.621], [-11.144, -7.774, -13.448], [-9.08, -1.942, -13.597], [-9.12, -11.271, -13.546], [-4.944, -4.271, -13.422], [-4.998, -8.921, -13.38], [-8.949, -6.559, -12.364], [-6.246, -6.714, -11.855], [-3.98, -1.57, -11.755], [-7.756, -0.055, -11.656], [-3.632, -6.541, -11.601], [-10.206, -9.5, -11.595], [-6.413, -11.012, -11.519], [-2.132, -4.243, -11.524], [-7.554, -8.678, -11.475], [-7.089, -4.254, -11.453], [-8.573, -7.274, -9.638], [-6.32, -8.722, -9.509], [-8.243, -1.288, -9.404], [-4.252, -7.309, -9.289], [-4.202, -1.63, -9.315], [-1.972, -2.738, -9.319], [-6.348, -2.87, -9.275], [-10.548, -8.605, -9.128], [-8.294, -6.115, -7.373], [-4.15, -0.093, -7.311], [-8.378, -0.062, -7.259], [-4.135, -5.931, -7.248], [-6.275, -10.285, -7.376], [-1.98, -4.446, -7.326], [-10.44, -10.382, -7.269], [-6.282, -4.477, -7.259], [-8.351, -7.381, -5.22], [-10.439, -8.755, -5.22], [-4.176, -7.381, -5.22], [-6.264, -8.755, -5.22], [-4.176, -1.476, -5.22], [-6.264, -2.85, -5.22], [-8.351, -1.476, -5.22], [-2.088, -2.85, -5.22], [-8.351, -6.008, -3.132], [-10.439, -10.334, -3.132], [-4.176, -6.008, -3.132], [-6.264, -10.334, -3.132], [-4.176, -0.103, -3.132], [-6.264, -4.429, -3.132], [-8.351, -0.103, -3.132], [-2.088, -4.429, -3.132], [-8.351, -7.381, -1.044], [-10.439, -8.755, -1.044], [-4.176, -7.381, -1.044], [-6.264, -8.755, -1.044], [-4.176, -1.476, -1.044], [-6.264, -2.85, -1.044], [-8.351, -1.476, -1.044], [-2.088, -2.85, -1.044], [-8.351, -6.008, 1.044], [-10.439, -10.334, 1.044], [-4.176, -6.008, 1.044], [-6.264, -10.334, 1.044], [-4.176, -0.103, 1.044], [-6.264, -4.429, 1.044], [-8.351, -0.103, 1.044], [-2.088, -4.429, 1.044], [-8.351, -7.381, 3.132], [-10.439, -8.755, 3.132], [-4.176, -7.381, 3.132], [-6.264, -8.755, 3.132], [-4.176, -1.476, 3.132], [-6.264, -2.85, 3.132], [-8.351, -1.476, 3.132], [-2.088, -2.85, 3.132], [-8.351, -6.008, 5.22], [-10.439, -10.334, 5.22], [-4.176, -6.008, 5.22], [-6.264, -10.334, 5.22], [-4.176, -0.103, 5.22], [-6.264, -4.429, 5.22], [-8.351, -0.103, 5.22], [-2.088, -4.429, 5.22], [-4.181, -1.534, 7.234], [-8.358, -1.527, 7.276], [-8.351, -7.347, 7.289], [-4.185, -7.324, 7.321], [-10.456, -8.726, 7.312], [-6.258, -8.702, 7.305], [-6.267, -2.89, 7.348], [-2.094, -2.902, 7.348], [-4.134, -0.056, 9.179], [-8.416, -0.085, 9.279], [-8.297, -5.947, 9.356], [-10.456, -10.384, 9.339], [-6.275, -10.322, 9.35], [-4.232, -6.005, 9.475], [-2.098, -4.461, 9.488], [-6.261, -4.31, 9.572], [-8.213, -7.583, 11.19], [-10.415, -8.654, 11.3], [-4.116, -1.288, 11.303], [-4.338, -7.696, 11.318], [-8.473, -1.239, 11.478], [-2.113, -2.758, 11.496], [-6.319, -2.538, 11.572], [-6.333, -9.329, 11.801], [-3.799, -4.714, 13.38], [-3.761, -0.18, 13.515], [-9.118, -4.407, 13.539], [-7.984, -7.093, 13.548], [-9.808, -9.937, 13.549], [-0.799, -0.14, 13.67], [-5.0, -7.376, 13.669], [-5.613, -2.592, 13.853], [-6.587, -9.643, 14.566], [-2.404, -2.486, 15.385], [-6.601, -4.862, 15.458], [-10.815, -7.279, 15.398], [-6.608, -0.135, 15.422], [-8.675, -8.444, 15.433], [-6.61, -7.283, 15.511], [-2.41, -0.116, 15.581], [-2.409, -4.891, 15.601], [-4.498, -1.299, 15.594], [-8.685, -6.073, 15.6], [-4.505, -6.047, 15.623], [-4.534, -10.742, 15.643], [-4.497, -3.694, 15.694], [-4.554, -8.48, 15.681], [-8.604, -10.748, 15.735], [-8.67, -1.341, 15.726], [-10.815, -9.596, 15.772], [-8.649, -3.658, 15.81], [-6.633, -2.494, 15.881], [-7.303, -8.469, 17.539], [-9.419, -7.271, 17.579], [-3.122, -1.361, 17.635], [-7.304, -6.064, 17.622], [-3.133, -6.082, 17.657], [-5.249, -0.176, 17.674], [-5.239, -4.883, 17.698], [-3.112, -3.702, 17.697], [-7.287, -10.794, 17.722], [-5.252, -9.619, 17.715], [-11.489, -10.81, 17.728], [-3.144, -8.415, 17.727], [-1.062, -2.523, 17.772], [-7.32, -1.325, 17.824], [-7.304, -3.724, 17.823], [-1.054, -0.161, 17.807], [-5.239, -7.256, 17.78], [-9.406, -4.908, 17.82], [-9.385, -9.612, 17.821], [-5.2, -2.516, 17.862], [-5.956, -8.459, 19.859], [-10.127, -6.112, 19.849], [-5.945, -3.743, 19.915], [-1.779, -1.375, 19.889], [-10.127, -10.826, 19.874], [-7.974, -9.61, 19.867], [-3.81, -7.247, 19.86], [-7.981, -4.908, 19.892], [-3.796, -2.526, 19.892], [-7.984, -0.161, 19.914], [-5.952, -10.764, 19.892], [-10.128, -8.401, 19.856], [-5.954, -6.041, 19.859], [-1.776, -3.685, 19.89], [-5.945, -1.314, 19.916], [-3.862, -9.613, 19.825], [-8.013, -7.27, 19.747], [-3.845, -4.892, 19.822], [-8.025, -2.528, 19.893], [-3.842, -0.16, 19.807], [-1.052, -0.164, 22.011], [-9.396, -9.612, 21.982], [-5.226, -7.254, 21.996], [-9.403, -4.897, 21.996], [-5.224, -2.527, 22.024], [-11.489, -10.793, 21.999], [-7.309, -8.43, 21.984], [-3.137, -6.07, 21.989], [-7.314, -3.716, 22.025], [-3.139, -1.342, 22.002], [-5.228, -9.612, 22.01], [-9.394, -7.25, 21.96], [-5.222, -4.894, 22.01], [-1.056, -2.53, 22.02], [-5.222, -0.163, 22.002], [-7.31, -10.79, 22.004], [-3.136, -8.428, 21.98], [-7.31, -6.078, 21.982], [-3.141, -3.71, 22.007], [-7.314, -1.346, 22.03], [-4.506, -8.462, 24.111], [-8.671, -6.098, 24.1], [-4.506, -3.743, 24.144], [-8.68, -1.373, 24.134], [-8.662, -10.822, 24.109], [-10.819, -9.608, 24.08], [-6.644, -7.253, 24.122], [-2.475, -4.891, 24.12], [-6.65, -2.524, 24.136], [-2.475, -0.164, 24.133], [-4.501, -10.761, 24.119], [-8.664, -8.399, 24.09], [-4.501, -6.044, 24.141], [-8.678, -3.674, 24.121], [-4.503, -1.316, 24.128], [-6.588, -9.616, 24.226], [-10.778, -7.258, 24.157], [-6.602, -4.897, 24.17], [-2.438, -2.523, 24.167], [-6.601, -0.15, 24.181]]}}], "notes_on_the_results": {"notes": ["at electron barriers under 0.19 eV the Fermi level is inside r²SCAN's own conduction band, whose electrons may hold the barrier up", "the search could add or remove atoms at the chemical potentials given, as if from a reservoir, and the interface energy includes what that gained; had the two crystals been their only source, with pure elements left over or the alloy's proportions shifted, the same cells would give 1.29 J/m², or less if those elements reacted in turn"]}, "run_times": ["structure search with the learned potential PET-MAD (245 atoms): 2,050 s on 16 vCPUs (AMD EPYC).", "r²SCAN relaxation in our DFT code (245 atoms): 451 s on 60 vCPUs (Intel Xeon).", "r²SCAN single point in our DFT code (245 atoms): 2,672 s on 60 vCPUs (Intel Xeon)."]}